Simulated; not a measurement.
{"formula": "LiAuS", "space_group": "Fddd", "property": "refractive index and optical absorption", "method": {"name": "r²SCAN with spin–orbit coupling, by independent particles, with the shift that would give HSE06's gap without the coupling, and without excitons, local fields or phonons", "program": "dft", "known_error": "In our tests it missed 15 measured gaps of compounds of Tl, Pb or Bi by 0.4 eV on average, mostly too low, and eight refractive indices were 4% too high."}, "notes": ["Each transition is smeared by 0.1 eV, which limits how well an onset is placed.", "The onsets share the error of HSE06's gap. In our tests on 150 semiconductors to which it gave 1 to 4 eV, HSE06 missed the measured gap by 0.3 eV on average, and was up to about 1 eV too narrow in ionic ones.", "The remaining notes are on the crystal's structure and ground state.", "The gap in r²SCAN is typically 20 to 30% too narrow, by our tests.", "With spin–orbit coupling a gap in r²SCAN is usually too narrow, so it needn't be nearer the real one than the gap without."], "caution": "Some of these results are doubtful; see the notes after them.", "structure": {"origin_choice": 2, "cell": {"a": 9.052, "b": 8.986, "c": 11.246}, "sites": [["Li", "16g", 0.125, 0.125, 0.4767], ["Au", "16c", 0, 0, 0], ["S", "16f", 0.125, 0.4123, 0.125]], "relaxed_in": "r²SCAN", "starting_structure": "a measured one from the Crystallography Open Database"}, "values": {"refractive_index_at_long_wavelengths": 2.57, "electronic_permittivity": 6.6, "refractive_index_at_589_nm": 2.82, "refractive_index_at_589_nm_by_polarisation": {"along a": 2.85, "along b": 2.87, "along c": 2.73}, "birefringence_at_long_wavelengths": 0.05, "birefringence_at_589_nm": 0.14, "abbe_number": null, "onset_of_direct_absorption_at_1_per_μm_eV": 2.16, "onset_above_band_gap_eV": 0.26, "onset_of_direct_absorption_at_10_per_μm_eV": 3.05, "direct_absorption_at_589_nm_per_μm": 0.87, "efficiency_of_an_ideal_solar_cell_0.5_μm_thick_by_direct_absorption_percent": 18.5}, "ground_state": {"method": "r²SCAN", "program": "dft", "energy_above_hull_meV_per_atom": 0, "magnetic_order": "none"}, "notes_on_the_results": {"notes": ["Every transition is moved up by 0.43 eV, which without the coupling would make the least direct gap 2.22 eV, as in HSE06. The coupling narrows r²SCAN's least direct gap by 0.31 eV, to 1.47 eV, which the shift makes 1.90 eV. It narrows r²SCAN's band gap by 0.31 eV, and the same change turns the 2.22 eV in HSE06 into 1.90 eV.", "Some polarisation reaches 1 per μm at 1.94 eV, and at 2.77 eV all of them do, a spread of 0.83 eV. By axis, it is first reached at 2.64 eV along a, 1.94 eV along b and 2.77 eV along c.", "Up to 9 eV, the mean ε₂, smoothed, has a peak of 10 at 5.0 eV.", "Light of 589 nm lies above the direct gap, so the index there is the real part of a complex one, which we haven't tested and which can change fast with the wavelength. The mean index rises by 0.1968 from 656 to 486 nm, for an Abbe number of 9.3, which doesn't count, since the crystal absorbs at or near those wavelengths.", "Sunlight (AM1.5G) offers 16.9 mA/cm² above the band gap of 1.90 eV, of which a film 500 nm thick on a mirror, with no reflection at its front, absorbs 12.6. With only the radiative loss of a perfect absorber with that gap, a film's efficiency would be 18.5%.", "Without the coupling, by the same functional and shift, absorption would reach 1 per μm at 2.32 eV, which is 0.10 eV above its band gap of 2.22 eV; the spread between polarisations would be 0.81 eV; the index at 589 nm would be 2.76; a film's efficiency would be 14.1%.", "The remaining notes are on the crystal's structure and ground state.", "Learned potentials relaxed some other structures of this formula and put them higher, and DFT didn't calculate them, so one may still be lower."]}, "run_times": {"this_property": ["r²SCAN single point (12 atoms, 36 k-points): 6 s on 4 vCPUs (AMD EPYC).", "HSE06 single point (12 atoms, 4×4×4 k-mesh): 19 s on 16 vCPUs (AMD EPYC).", "r²SCAN+SOC single point with band energies (12 atoms, 36 k-points, with a search for the band edges over many further k-points): 9 s on 16 vCPUs (AMD EPYC).", "r²SCAN+SOC single point with independent-particle optics (12 atoms, 4×4×4 k-mesh, 16×16×16 k-mesh for the optics, 90 empty bands): 17 min on 32 vCPUs (AMD EPYC).", "r²SCAN single point with independent-particle optics (12 atoms, 4×4×4 k-mesh, 16×16×16 k-mesh for the optics, 45 empty bands): 79 s on 16 vCPUs (AMD EPYC).", "r²SCAN single point with independent-particle optics (12 atoms, 75 k-points, 45 empty bands): 87 s on 4 vCPUs (AMD EPYC).", "Together these used 9.5 vCPU-hours."]}}